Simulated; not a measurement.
{"step": "CHCHCH* + O* → CHCHC* + OH*", "face": "Rh(211)", "about": "Part of a network of reactions for the thermal atomic layer deposition of Rh on itself. The slab was cut from the crystal at rev-vdW-DF2's lattice (a = 3.811 Å), and is 8.4 Å thick, with its lowest 50% of atoms held. It has (111) terraces three atoms wide, between (100) steps. In rev-vdW-DF2's tests of this slab with Cl, CO and an adatom, a finer k-mesh than the energies' moved an energy of adsorption by up to 0.02 eV (1.3%), a wider cell (where the site was the same) by 0.006 eV (0.4%), and more held layers by 0.03 eV (1.7%), where the percentages are of those energies' mean size. The clean slab has no moment in rev-vdW-DF2, but r²SCAN+rVV10 has a magnetic state that is 2 meV an atom lower, which isn't used.", "method": "Plane-wave PAW DFT in our DFT code. rev-vdW-DF2 made the structures and vibrations, from starts that learned potentials proposed, and r²SCAN+rVV10, optB88-vdW and RPBE are single points on those structures. optB88-vdW is close kin to rev-vdW-DF2, so their agreement shows little, and RPBE has no dispersion, so it binds large fragments too weakly. A star marks what is adsorbed. Each fragment is alone in its cell on a clean face, where a film that grows is crowded and rough. Energies are electronic, with no zero-point energy unless they say so. The slab is Rh72, with its lowest 36 atoms held, in a cell of 1.07 nm² by 25 Å, with a dipole correction. Its k-mesh is 2×2 shifted for structures and 3×3 for energies, which are extrapolated from a Gaussian smearing of 0.2 eV. Each energy had a search for lower electronic states. rev-vdW-DF2's also tested for a magnet, and the other methods have spin only where it found one. Wavenumbers are with the slab held still, so by the reduced mass the stretch of a bond to one of its atoms is too low, by up to about half where that atom is much the lighter. Reactants and products are each at their lowest found, and apart, from runs that aren't among those timed here. Atoms count as bonded within 1.22 times the sum of their covalent radii plus 0.1 Å, and hollows of different stacking aren't told apart.", "search": "The learned potential PET-MAD began 18 scans and 40 guesses with the bonds half made, and refined the lowest, which it also tried at 24 other places. Another learned potential climbed from 32 copies of the lowest tops. DFT tried 2 of the lowest paths, and a lower one may exist. Moves between sites and conformers are taken to be faster than the step. One calculator jumped between all these structures, which is the likely cause of any warning on its trajectory's energy.", "known_errors": ["Against 15 barriers of small molecules on Ru, Rh, Ir and NiAl, derived from measurements (three are those of functionals that match molecular beams, one of them RPBE), the mean absolute error was 0.41 eV (46% of the mean size) in rev-vdW-DF2, 0.50 (55%) in r²SCAN+rVV10, 0.35 (39%) in optB88-vdW and 0.16 (18%) in RPBE. On average rev-vdW-DF2 put the 7 from the gas 0.56 eV (77%) too low, the 5 splittings on the surface 0.29 eV (31%) too low and the 3 recombinations 0.28 eV (22%) too high. In rev-vdW-DF2, 29 differences between them of over 0.2 eV (0.87 on average) were 58% off, and 86% had the right sign. So rev-vdW-DF2 missed our pass mark (0.2 eV and 25%, with differences under 50% off and 85% right in sign). RPBE met it. Trends between faces are barely tested. No measured case had a halogen, a precursor or a large ligand, or was on Mo or a silicide.", "A random 162 steps were searched again on PET-MAD alone, about three times as hard and from another seed. In rev-vdW-DF2 its top was over 0.1 eV lower (about 14% of a typical barrier) in 24, and that much higher in 11. Only 10 of the lower ones were converged saddles that lead to the products, and those were at most 0.5 eV lower.", "As a test of the program alone, VASP made r²SCAN+rVV10 single points on the same structures for 1099 steps of smaller fragments without spin. Its barriers differed from our DFT code's by a mean 0.004 eV (0.6% of their mean size), and by at most 0.03."], "outcome": "The top is a saddle that was converged on DFT's forces, with a negative curvature along its mode. DFT relaxations from its two sides gave the structures before and after it. Those could stop at 0.05 eV/Å, so either may be a shelf and no true minimum.", "top_above_the_reactants_eV": {"rev-vdW-DF2": 1.06, "r²SCAN+rVV10": 1.16, "optB88-vdW": 1.13, "RPBE": 1.21, "range": "0.15 eV, 13% of their mean size (0.10 eV without RPBE)"}, "reaction_energy_eV": {"rev-vdW-DF2": -0.64, "r²SCAN+rVV10": -0.72, "optB88-vdW": -0.6, "RPBE": -0.72, "range": "0.12 eV, 18% of their mean size (0.12 eV without RPBE)", "signs": "agree"}, "rates": {"about": "By transition-state theory, at kT/h over the highest in free energy of the top and the two sides, with no tunnelling, diffusion or count of equivalent paths. Where two fragments meet, a constant is per site, and is to be multiplied by both coverages. The adsorbate's atoms vibrate harmonically on a rigid slab, with imaginary modes and those under 50 cm⁻¹ raised to that, which understates the entropy of what is loosely bound.", "°C": [200, 300, 400], "forward": {"rev-vdW-DF2_zero_point_change_to_the_top_eV": -0.17, "rev-vdW-DF2_prefactor_over_the_top_at_300_°C_per_s": "4.4e+12", "log10_rate_constant_per_s": {"rev-vdW-DF2": [3.1, 4.8, 6.0], "r²SCAN+rVV10": [2.1, 4.0, 5.3], "optB88-vdW": [2.3, 4.2, 5.5], "RPBE": [1.5, 3.5, 4.9], "range": [1.6, 1.3, 1.1], "range_without_RPBE": [1.0, 0.8, 0.7]}}, "backward": {"rev-vdW-DF2_zero_point_change_to_the_top_eV": -0.16, "rev-vdW-DF2_prefactor_over_the_top_at_300_°C_per_s": "3.3e+12", "log10_rate_constant_per_s": {"rev-vdW-DF2": [-3.9, -1.0, 1.0], "r²SCAN+rVV10": [-5.7, -2.5, -0.3], "optB88-vdW": [-4.2, -1.3, 0.8], "RPBE": [-6.3, -3.0, -0.7], "range": [2.4, 2.0, 1.7], "range_without_RPBE": [1.8, 1.5, 1.3]}}}, "in_rev-vdW-DF2": {"apart": {"CHCHCH*": "C to 2 Rh (×2)", "O*": "O to 2 Rh", "CHCHC*": "C to 3 Rh; C to 1 Rh; C to 2 Rh", "OH*": "O to 2 Rh"}, "along_the_path": {"before": {"eV_against_the_top_on_the_structures_mesh": -0.84, "parting_C1–H2_Å": 1.11, "forming_H2–O7_Å": 3.03, "bonded": "C to 2 Rh (×2); C to 1 Rh; O to 2 Rh"}, "top": {"eV_against_the_top_on_the_structures_mesh": 0.0, "parting_C1–H2_Å": 1.3, "forming_H2–O7_Å": 1.39, "bonded": "C to 3 Rh; C to 1 Rh; C to 2 Rh; O to 2 Rh"}, "after": {"eV_against_the_top_on_the_structures_mesh": -1.01, "parting_C1–H2_Å": 2.78, "forming_H2–O7_Å": 0.98, "bonded": "C to 3 Rh; C to 1 Rh; C to 2 Rh; O to 2 Rh"}}, "at_the_top": {"bonds_to_the_slab_Å": {"C1–Rh(s)": [2.0, 2.12, 2.21], "C3–Rh(s)": [2.21], "C5–Rh(s)": [2.06, 2.15], "O7–Rh(s)": [1.96, 1.97]}, "own_bonds_Å": {"C1–H2": 1.3, "C1–C3": 1.46, "C3–H4": 1.1, "C3–C5": 1.46, "C5–H6": 1.1}, "bader_charge_e": -1.07, "bader_charges_e": {"C1": -0.43, "H2": 0.35, "C3": -0.07, "H4": 0.06, "C5": -0.23, "H6": 0.04, "O7": -0.8}, "work_function_eV": {"clean": 5.15, "with_it": 5.06}, "d_band_centre_of_the_bonded_atoms_when_clean_eV": -1.75, "largest_move_of_a_slab_atom_Å": 0.18, "wavenumbers_cm-1": "1360i 187 256 262 327 366 412 475 511 526 592 739 839 958 1040 1089 1136 1214 1272 2920 2978", "structure_Å": "C1 0.00 0.00 0.35; H2 -1.17 -0.05 0.91; C3 0.97 -0.83 1.06; H4 1.30 -0.48 2.05; C5 1.30 -2.20 0.68; H6 2.05 -2.64 1.36; O7 -2.31 -0.80 1.20; Rh(s) -0.51 -0.65 -1.47; Rh(s) -0.15 1.91 -0.57; Rh(s) 1.98 0.23 -0.60; Rh(s) 1.66 -2.32 -1.34; Rh(s) 0.22 -3.94 0.04; Rh(s) -1.91 -2.36 0.06; Rh(s) -3.91 -0.53 0.09"}}, "run_times": ["a search for a fragment's poses with the learned potential PET-MAD (78 atoms): 492 s on 16 vCPUs (AMD EPYC).", "a search for a step's saddles with the learned potential PET-MAD (79 atoms): 1,926 s on 16 vCPUs (AMD EPYC).", "rev-vdW-DF2 search for a saddle and its ends in our DFT code, with the learned potential PET-MAD choosing the steps (79 atoms): 755 s on 16 vCPUs (AMD EPYC).", "rev-vdW-DF2 relaxation of a slab in our DFT code (72 atoms): 34 s on 16 vCPUs (AMD EPYC).", "rev-vdW-DF2 single point on a slab in our DFT code, with a search for lower electronic states, 3 runs (72 to 79 atoms): 25 to 452 s each on 16 vCPUs (AMD EPYC).", "r²SCAN+rVV10 single point on a slab in our DFT code, with a search for lower electronic states, 2 runs (72 to 79 atoms): 122 to 218 s each on 16 vCPUs (AMD EPYC).", "optB88-vdW single point on a slab in our DFT code, with a search for lower electronic states, 2 runs (72 to 79 atoms): 38 to 144 s each on 16 vCPUs (AMD EPYC, Intel Xeon).", "RPBE single point on a slab in our DFT code, with a search for lower electronic states, 2 runs (72 to 79 atoms): 29 to 47 s each on 16 vCPUs (AMD EPYC).", "searches for saddles and their ends with a learned potential, and not DFT (79 atoms): 18 s on one shared H100.", "rev-vdW-DF2 force constants of an adsorbate by finite differences in our DFT code, 2 runs (79 atoms): 466 to 859 s each on 16 vCPUs (AMD EPYC, Intel Xeon)."]}